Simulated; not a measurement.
{"formula": "K2CaV2O7", "space_group": "P-1", "property": "relaxed structure and formation energy", "method": {"name": "r²SCAN", "program": "dft", "known_error": "On oxides and halides in our tests, it missed measured formation enthalpies by 0.07 eV per atom and volumes by 1% on average. Its competing phases and elements may have used any of our builds. Put on one zero, their energies agreed within 0.13 meV per atom in nine of ten, but about one magnetic run in fifty ended in another state."}, "notes": ["The hull is built from a list of measured and predicted phases of these elements, in the same method. Most of those were relaxed by a learned potential and then loosely by DFT, which in a few left the potential's cell as it was.", "In our tests the cohesive energies of 22 transition metals missed by 0.4 eV per atom on average, and a compound carries its elements' errors in proportion.", "A label such as K1 counts that element's sites, in the structure's order.", "The formation energy is relative to bcc K, fcc Ca, bcc V and O₂ molecules.", "Our list of phases has no other structure of this formula, so none was compared.", "In a chromate or an alkali metal's vanadate, the gap in r²SCAN can be too wide, as four were by 15 to 23% in our tests."], "values": {"formation_energy_eV_per_atom": -2.746, "energy_above_hull_meV_per_atom": 0, "cohesive_energy_eV_per_atom": 5.5, "band_gap_eV": 3.8, "gap_is_direct": false, "least_direct_gap_eV": 3.84, "density_g_per_cm3": 2.87, "volume_Å3_per_atom": 16.04, "magnetic_order": "none", "dimensions_of_bonding": 3, "is_polar": false, "nearest_neighbours_Å": {"V–O": 1.66, "Ca–O": 2.31, "K–O": 2.68}, "neighbours": {"K1": "9 O at 2.78 to 3.34 Å", "K2": "10 O at 2.68 to 3.48 Å and 4 V at 3.40 to 3.57 Å [2 more O at 4.15 to 4.27 Å]", "Ca": "6 O at 2.31 to 2.39 Å [CaO₆ octahedron, angles 77 to 109°]", "V1 and V2": "4 O at 1.66 to 1.82 Å [VO₄ tetrahedron, angles 104 to 113°]", "O1": "1 V at 1.67 Å, 1 Ca at 2.34 Å and 2 K at 2.74 and 3.40 Å", "O2 and O4": "1 V at 1.68 to 1.70 Å, 1 Ca at 2.31 to 2.35 Å and 3 K at 2.74 to 3.21 Å", "O3": "2 V at 1.78 and 1.82 Å (144° apart) and 2 K at 2.80 and 3.08 Å", "O5": "1 V at 1.66 Å and 4 K at 2.68 to 3.12 Å", "O6": "1 V at 1.71 Å, 2 Ca at 2.38 and 2.39 Å and 1 K at 2.91 Å", "O7": "1 V at 1.69 Å, 1 Ca at 2.35 Å and 3 K (1 at 2.80, 1 at 2.97 and 1 at 3.34 Å)"}, "shortest_distances_of_other_pairs_Å": {"V–V": 3.42, "K–K": 3.47, "Ca–V": 3.53, "Ca–Ca": 3.73, "K–Ca": 3.77}, "lowest_mixture_of_other_formulas": [{"formula": "K5V3O10", "space_group": "P4_12_12", "share_of_atoms": 0.45, "formation_energy_eV_per_atom": -2.498, "structure_is_from": "the Materials Project"}, {"formula": "KCa10V7O28", "space_group": "R3c", "share_of_atoms": 0.383, "formation_energy_eV_per_atom": -3.077}, {"formula": "KVO3", "space_group": "Pbcm", "share_of_atoms": 0.167, "formation_energy_eV_per_atom": -2.543, "structure_is_from": "the Materials Project"}], "energy_above_that_mixture_meV_per_atom": -19}, "measured": ["Measured: volume 16.20 Å³/atom (298 K, diffraction)."], "structure": {"cell": {"a": 5.799, "b": 7.148, "c": 10.433, "alpha": 99.64, "beta": 105.84, "gamma": 106.34}, "sites": [["K", "2i", 0.0775, 0.2225, 0.448], ["K", "2i", 0.3701, 0.109, 0.2112], ["Ca", "2i", 0.2792, 0.2718, 0.858], ["V", "2i", 0.1253, 0.7172, 0.8966], ["V", "2i", 0.2985, 0.7003, 0.3602], ["O", "2i", 0.0248, 0.7535, 0.0309], ["O", "2i", 0.0984, 0.8343, 0.3336], ["O", "2i", 0.1356, 0.442, 0.2535], ["O", "2i", 0.2211, 0.9373, 0.8557], ["O", "2i", 0.3724, 0.6859, 0.5232], ["O", "2i", 0.3732, 0.6266, 0.9287], ["O", "2i", 0.4379, 0.1969, 0.679]], "relaxed_in": "r²SCAN", "before_relaxation": {"source": "a calculated one from the Materials Cloud three-dimensional crystals database, as copied in the data set Massive Atomic Diversity", "space_group": "P-1", "cell": {"a": 5.78, "b": 7.119, "c": 10.367, "alpha": 99.65, "beta": 105.87, "gamma": 106.13}, "sites": [["K", "2i", 0.0813, 0.2244, 0.4497], ["K", "2i", 0.3706, 0.1056, 0.2103], ["Ca", "2i", 0.2783, 0.2725, 0.8581], ["V", "2i", 0.1264, 0.7179, 0.8959], ["V", "2i", 0.2971, 0.7, 0.3605], ["O", "2i", 0.0227, 0.7538, 0.0302], ["O", "2i", 0.0975, 0.8361, 0.3338], ["O", "2i", 0.1321, 0.4409, 0.2557], ["O", "2i", 0.2235, 0.9394, 0.8556], ["O", "2i", 0.3741, 0.6882, 0.5252], ["O", "2i", 0.3752, 0.6269, 0.9293], ["O", "2i", 0.4396, 0.2004, 0.6806]]}}, "notes_on_the_results": {"notes": ["DFT reaches this structure both by itself and after a learned potential has taken the relaxation's first steps. No distortion of lower symmetry was looked for, except any that an order of spins or orbitals brings, so the crystal may be unstable against one.", "Through its 6 O, Ca shares an edge with 1 Ca, and corners with 6 V. Through its 4 O, V1 shares corners with 4 Ca and 1 V (V–O–V 144°). Through its 4 O, V2 shares corners with 2 Ca and 1 V (V–O–V 144°). That count leaves out K.", "The relaxed crystal is itself among the listed phases, and the Materials Project or the COD lists a sample in its space group.", "No moments survive from a start with parallel spins.", "The band gap is indirect, from the zone-boundary point k = (0, 0.5, −0.5) to a point near k = (0.31, 0.19, −0.06). The least direct gap lies at the zone-boundary point k = (0, 0.5, −0.5). Here k is in the reciprocal axes of the conventional cell."]}, "run_times": {"relaxation_and_ground_state": ["The learned potential PET-OMat, first guess at the structure, which DFT may not use (24 atoms): 18 s on 4 vCPUs (Intel Xeon).", "r²SCAN single point, 3 runs (24 atoms): from 12 s (24 k-points, spin-polarised) to 17 s (120 k-points) on 16 vCPUs (AMD EPYC), summing to 43 s.", "r²SCAN relaxation, 2 runs (24 atoms): 11 s (18 k-points, 4 steps) and 14 s (24 k-points, 7 steps) on 16 vCPUs (AMD EPYC).", "r²SCAN single point with band energies, 3 runs (24 atoms, 24 k-points): from 8 s (bands at 15 k-points) to 20 s (bands at 115 k-points) on 16 vCPUs (AMD EPYC), summing to 41 s.", "Together these used 30 vCPU-minutes."]}}